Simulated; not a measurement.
{"formula": "FeSbO2Br", "space_group": "P2_1", "property": "relaxed structure and formation energy", "method": {"name": "r²SCAN+U+rVV10 (U = 2.5 eV on Fe)", "program": "dft", "known_error": "On oxides and halides with a U in our tests, it missed measured formation enthalpies by 0.03 eV per atom and volumes by 2% on average. Its competing phases and elements may have used any of our builds. Put on one zero, their energies agreed within 0.13 meV per atom in nine of ten, but about one magnetic run in fifty ended in another state."}, "notes": ["A learned potential took the relaxation's first steps, and DFT finished it. No distortion of lower symmetry was looked for, except any that an order of spins or orbitals brings, so the crystal may be unstable against one.", "The values with spin–orbit coupling rest on a further run, with no atom moved and the spins started along c. All the others leave it out.", "The hull is built from a list of measured and predicted phases of these elements, in the same method. Most of those were relaxed by a learned potential and then loosely by DFT, which in a few left the potential's cell as it was.", "The energies of the metals with a U, and of O₂, F₂ and Cl₂, each have a shift that is fitted to measured formation enthalpies.", "A label such as O1 counts that element's sites, in the structure's order.", "Our list of phases has no other structure of this formula, so none was compared.", "Its gap is called direct or indirect in the zone of the magnetic cell, which is twice as large as the crystal's primitive cell and folds its bands.", "In our tests on oxides, the gap in r²SCAN with a U missed measured ones by 0.5 eV on average, and was about as often too wide as too narrow.", "r²SCAN+U+rVV10 can choose the wrong magnetic order, or give one to a crystal that really has none.", "With a U, an order of the d orbitals can distort a crystal far more than it really does."], "caution": "Some of these results are doubtful; see the notes after them.", "structure": {"cell": {"a": 6.112, "b": 3.835, "c": 7.529, "beta": 103.96}, "sites": [["Fe", "2a", 0.1582, 0, 0.4225], ["Sb", "2a", 0.1745, 0.9942, 0.8998], ["O", "2a", 0.0202, 0.4911, 0.3604], ["O", "2a", 0.0196, 0.4938, 0.8974], ["Br", "2a", 0.4622, 0.4882, 0.6834]], "relaxed_in": "r²SCAN+U+rVV10 (U = 2.5 eV on Fe)", "before_relaxation": {"source": "a calculated one from the Alexandria database", "space_group": "P2_1/m", "cell": {"a": 6.717, "b": 4.124, "c": 7.211, "beta": 90.81}, "sites": [["Fe", "2e", 0.1099, 0.25, 0.3711], ["Sb", "2e", 0.171, 0.25, 0.8827], ["O", "2e", 0.005, 0.25, 0.6435], ["O", "2e", 0.9551, 0.25, 0.099], ["Br", "2e", 0.4618, 0.25, 0.2761]]}}, "values": {"formation_energy_eV_per_atom": -1.286, "energy_above_hull_meV_per_atom": 50, "band_gap_eV": 2.51, "gap_is_direct": false, "least_direct_gap_eV": 2.6, "density_g_per_cm3": 5.61, "volume_Å3_per_atom": 17.13, "magnetic_order": "antiferromagnetic", "kind_of_order_is_decided_in_this_method": true, "net_moment_μB_per_formula_unit": 0.0, "formation_energy_with_spin_orbit_eV_per_atom": -1.277, "band_gap_with_spin_orbit_eV": 2.5, "dimensions_of_bonding": 3, "is_polar": false, "nearest_neighbours_Å": {"Sb–O": 2.03, "Fe–O": 2.07, "Fe–Br": 2.63}, "neighbours": {"Fe": "4 O at 2.07 to 2.39 Å and 3 Br (1 at 2.63, 1 at 3.01 and 1 at 3.07 Å)", "Sb": "4 O (1 at 2.03, 2 at 2.14 and 1 at 2.15 Å), 3 Br (1 at 3.27, 1 at 3.30 and 1 at 3.38 Å) and 2 Fe at 3.35 and 3.38 Å", "O1": "1 Sb at 2.03 Å and 3 Fe (1 at 2.07, 1 at 2.13 and 1 at 2.17 Å)", "O2": "3 Sb (2 at 2.14 and 1 at 2.15 Å) and 1 Fe at 2.39 Å", "Br": "3 Fe (1 at 2.63, 1 at 3.01 and 1 at 3.07 Å) and 3 Sb (1 at 3.27, 1 at 3.30 and 1 at 3.38 Å)"}, "shortest_distances_of_other_pairs_Å": {"Fe–Fe": 3.14, "Sb–Sb": 3.47}, "lowest_mixture_of_other_formulas": [{"formula": "Fe7Sb10O18Br8", "space_group": "P-1", "share_of_atoms": 0.819, "formation_energy_eV_per_atom": -1.356, "structure_is_from": "the Materials Project"}, {"formula": "Fe3O4", "space_group": "Pnma", "share_of_atoms": 0.1, "formation_energy_eV_per_atom": -1.661, "structure_is_from": "the Materials Project"}, {"formula": "FeBr2", "space_group": "P-3m1", "share_of_atoms": 0.071, "formation_energy_eV_per_atom": -0.838, "structure_is_from": "the Materials Project"}, {"formula": "Sb", "share_of_atoms": 0.009}], "energy_above_that_mixture_meV_per_atom": 50}, "notes_on_the_results": {"notes": ["The crystal's structure is within 0.1 Å of space group P2_1/m.", "The crystal's relaxation began in space group P2_1/m with 10 atoms in the primitive cell, and didn't keep that symmetry.", "Through its 4 O and 3 Br, Fe shares a face with 1 Sb, edges with 6 Fe and 3 Sb, and corners with 6 Sb. Through its 4 O and 3 Br, Sb shares a face with 1 Fe, edges with 3 Fe and 6 Sb, and corners with 6 Fe.", "The formation energy is relative to Fe's fitted energy, rhombohedral Sb, O₂'s fitted energy and solid Br₂.", "Occupations of the d shells' natural orbitals, out of 1 for each spin, with U = 2.5 eV on Fe: Fe, majority 1.00 × 4, 0.99 and minority 0.99, 0.11, 0.06, 0.05, 0.04.", "The electrons with a U may settle in several states, and this is the lowest that a search found in this cell. The orbitals with a U have less symmetry than the starting structure, and the atoms were free to follow."]}, "run_times": {"relaxation_and_ground_state": ["The learned potential PET-OMat, first guess at the structure, which DFT may not use (10 atoms): 9 s on 4 vCPUs (Intel Xeon).", "r²SCAN+U+rVV10 single point, 12 runs: from 9 s (10 atoms, 48 k-points, light settings) to 24 s (10 atoms, 48 k-points, spin-polarised) on 4 vCPUs, summing to 3.5 min.", "r²SCAN+U+rVV10 single point, 15 runs (spin-polarised, light settings): from 7 s (20 atoms, 24 k-points) to 48 s (20 atoms, 72 k-points) on 16 vCPUs, summing to 5.5 min.", "r²SCAN+U+rVV10 search for the lowest filling of the orbitals, 3 runs (spin-polarised, light settings): from 41 s to 2.8 min (both of those: 10 atoms, 18 k-points) on 4 vCPUs, summing to 4.2 min.", "r²SCAN+U+rVV10 relaxation, 5 runs (spin-polarised): from 10 s (10 atoms, 48 k-points, 2 steps) to 2.1 min (20 atoms, 120 k-points, 6 steps) on 16 vCPUs (Intel Xeon), summing to 3.6 min.", "r²SCAN+U+rVV10 single point with band energies, 4 runs (20 atoms, spin-polarised): from 24 s (24 k-points, bands at 15 k-points) to 1.9 min (120 k-points, bands at 114 k-points) on 16 vCPUs (Intel Xeon), summing to 3.9 min.", "r²SCAN+U+rVV10+SOC single point with band energies (20 atoms, 24 k-points, bands at 15 k-points): 83 s on 16 vCPUs (Intel Xeon).", "Together these used 4.3 vCPU-hours."]}}